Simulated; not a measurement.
{"film": "amorphous In–Ga–Zn oxide (In:Ga:Zn = 4:2:3)", "defect": "one added H", "method": "Plane-wave PAW DFT in VASP 6.6.1, with the potentials In_d, Ga_d_GW, Zn, O and H, at 450 eV, in a periodic amorphous cell of about 72 metal atoms, made self-consistent at the one k-point (¼, ¼, ¼). Each run begins with a rough one in PBEsol, which in a charged cell gives a BRMIX warning, as it starts from neutral atoms. Every run is a single point at a structure that r²SCAN relaxed in our DFT code, in a cell that a learned potential had quenched. A defect's structure is a minimum from a search about one site. It needn't be the lowest there, nor its charge the stable one. The cell has one defect for about 100 O, and a uniform background cancels any charge. Its O are matched to the perfect film's by the least movement, which also names any vacant site, and a distance from the defect is from the nearest of that site and its H. The O K edge is the absorption of X-rays by one O's 1s electron, in the dipole approximation, as the mean of three polarisations. The cell is made self-consistent, without spin, with a whole 1s electron or half of one taken from that O and from the cell, in the meta-GGA r²SCAN or LAK. With that density held, the empty levels are found at four special k-points. A line's energy is its level, plus the cost in total energy of the whole hole in the same functional, plus one constant for each method, which puts crystalline ZnO's highest peak at 537.6 eV, the median of seven published spectra, which span 1.1 eV. Lines are Gaussians, 1 eV wide at half height, and there are no vibrations or excitations of a second electron. Everything is for 528 to 548 eV. The edge is where the cross-section first reaches 0.25 Mb, the mean energy is weighted by it, and a peak is a maximum that stands out by 3% of the highest. An initial-state shift is the depth of r²SCAN's 1s level with no hole, less the mean in the perfect cell. For that, the levels of the half of the atoms that lie furthest from the defect are aligned with the perfect cell's. The O is the hydroxyl's, or at a vacancy the one within 4 Å whose level the vacancy changes most, up or down. It's compared with the O at the same site of the perfect film. A film's spectrum would be the mean over all its O. The initial-state shifts aren't corrected for the charged defect's periodic images or background. In, Ga and Zn count as bonded to O within 2.65, 2.35 and 2.5 Å, and to H within 2.45, 2.2 and 2.25, and H to O within 1.3.", "film's_making": "The film is modelled by 6 cubic, periodic and stoichiometric cells of 168 atoms, with no surface and no hydrogen of their own. A learned potential cooled each from a melt, at 10 K/ps from 1,900 to 700 K, at no pressure. 2 more of this film's cells were dropped for beginning to crystallise. r²SCAN relaxed the cells to zero pressure, though a cube keeps a shear stress of about 1 GPa, and aged them: it put a vacancy (neutral, and +2) or a proton at each O, or a hydride beside each metal atom, relaxed, undid that and relaxed again, and kept any form that was over 0.04 eV lower with no O–O or metal–metal bond. A wider search can still find lower ones. A sputtered or ALD film isn't made so, and its structure may differ.", "known_errors": "At three sites in r²SCAN with a whole hole, a 3×3×3 mesh in place of the four k-points changed the cross-section by 1% on average, and moved the edge and peaks by at most 0.1 eV, though a faint peak can come or go. No larger cell was tried, and no second code has repeated a spectrum.", "lab_check": "Six measured peaks of crystalline β-Ga₂O₃, In₂O₃ and Mg(OH)₂ were compared with our nearest ones. On the scale that we had fixed beforehand, from the highest peaks of ZnO and MgO, r²SCAN's with a whole hole were 1.0 eV off on average, or 30% of the peaks' spacing, which misses our bar of 15%. That matched different peaks of MgO, so after seeing the spectra we set the scale here on ZnO alone. On it the miss is 0.5 eV (15%) with a whole hole in either functional, which is no fresh test. Half a hole does as well on the oxides, but gives no separate first peak in the hydroxide. The heights weren't checked, and we found no measured spectrum of a film like these or of a defect.", "series": "O K edges: added H atoms in amorphous In–Ga–Zn oxide (In:Ga:Zn = 4:2:3)", "cell": {"name": "cell 1, site 120", "atoms_with_no_defect": "In32 Ga16 Zn24 O96", "side_Å": 12.83, "film's_density_g/cm³": 6.04}, "charge": "+1", "hydrogen_is": "a hydroxyl", "atoms_within_4_Å_of_the_defect_or_described_below,_by_their_numbers_in_this_cell,_xyz_in_Å": "H 168: 0.00 0.00 0.00; O 79: -0.77 -0.04 0.62; O 119: 1.07 -0.30 -1.39; Zn 57: -1.03 -2.00 0.66; Zn 64: -1.93 1.48 -0.12; Zn 48: -0.80 0.85 2.49; O 82: -2.15 -0.38 -1.87; O 120: -0.34 -2.70 -0.98; In 26: -0.34 -1.31 -2.56; Zn 53: 2.26 1.21 1.37; In 14: 0.99 1.58 -2.23; O 118: -1.06 2.15 -1.66; O 145: 2.60 -0.80 1.21; In 0: 2.70 -1.48 -0.77; O 109: 2.51 2.04 -0.47; O 114: -1.50 2.50 1.57; O 156: 0.93 1.72 2.73; O 108: -0.08 -2.99 1.97; O 91: -1.34 -0.80 3.34; O 164: -3.00 -2.17 0.64; O 154: -0.20 0.56 -3.82; Ga 45: -3.40 -1.50 -1.13", "about_this_form": ["A wider search in r²SCAN has since found a lower form at this site and charge."], "O": "atom 79", "is": "a hydroxyl's O", "neighbours_(and_how_many_O_each_metal_has)": "Zn at 1.98 Å (4 O), Zn at 2.05 Å (4 O), Zn at 2.06 Å (4 O); H at 0.989 Å", "from_the_defect_Å": 0.99, "in_the_perfect_film": "Zn at 1.90 Å (4 O), Zn at 1.92 Å (4 O), Zn at 2.00 Å (4 O), Zn at 2.01 Å (5 O)", "moved_from_there_Å": 0.7, "initial-state_shift_in_r²SCAN_eV": 0.65, "of_which_the_change_from_the_perfect_film_eV": 1.03, "absorption_in_the_perfect_film": {"cross-section_in_Mb_at_every_0.5_eV_from_528_eV": {"r²SCAN, whole hole": "0.00 0.00 0.00 0.00 0.00 0.01 0.04 0.09 0.16 0.26 0.38 0.56 0.85 1.13 1.08 1.05 1.07 0.97 0.92 0.94 0.84 0.64 0.51 0.46 0.41 0.36 0.34 0.35 0.41 0.46 0.49 0.51 0.50 0.44 0.42 0.43 0.40 0.38 0.40 0.40 0.37", "r²SCAN, half a hole": "0.00 0.00 0.00 0.00 0.02 0.04 0.07 0.13 0.19 0.25 0.34 0.46 0.68 0.88 1.03 1.21 1.24 1.11 1.08 1.14 1.06 0.89 0.76 0.64 0.52 0.45 0.43 0.48 0.54 0.57 0.60 0.61 0.53 0.50 0.52 0.49 0.48 0.48 0.47 0.43 0.40", "LAK, whole hole": "0.00 0.00 0.00 0.00 0.00 0.02 0.05 0.10 0.19 0.29 0.42 0.62 0.91 1.10 1.01 1.01 1.02 0.92 0.88 0.89 0.78 0.59 0.48 0.44 0.40 0.35 0.33 0.33 0.39 0.46 0.49 0.50 0.48 0.43 0.41 0.42 0.38 0.37 0.38 0.38 0.35"}, "peaks_in_eV_(and_Mb)": {"r²SCAN, whole hole": "534.6 (1.14), 535.8 (1.08), 543.7 (0.52)", "r²SCAN, half a hole": "535.8 (1.25), 537.5 (1.14), 543.3 (0.62)", "LAK, whole hole": "534.5 (1.10), 535.8 (1.03), 543.5 (0.50)"}, "edge_eV": {"r²SCAN, whole hole": 532.45, "r²SCAN, half a hole": 532.5, "LAK, whole hole": 532.33}, "mean_energy_eV": {"r²SCAN, whole hole": 538.87, "r²SCAN, half a hole": 539.15, "LAK, whole hole": 538.79}}, "absorption_with_the_defect": {"cross-section_in_Mb_at_every_0.5_eV_from_528_eV": {"r²SCAN, whole hole": "0.00 0.00 0.00 0.00 0.00 0.00 0.00 0.00 0.01 0.03 0.08 0.16 0.26 0.40 0.59 0.80 1.01 1.04 1.04 1.09 1.17 1.39 1.49 1.26 1.04 0.87 0.67 0.51 0.43 0.42 0.43 0.47 0.48 0.42 0.37 0.35 0.32 0.31 0.33 0.34 0.35", "r²SCAN, half a hole": "0.00 0.00 0.00 0.00 0.00 0.00 0.00 0.01 0.03 0.06 0.10 0.16 0.23 0.34 0.43 0.55 0.69 0.78 0.88 0.91 0.89 1.02 1.24 1.34 1.43 1.44 1.28 1.02 0.81 0.70 0.67 0.69 0.63 0.55 0.49 0.43 0.40 0.41 0.42 0.42 0.43", "LAK, whole hole": "0.00 0.00 0.00 0.00 0.00 0.00 0.00 0.00 0.01 0.03 0.08 0.15 0.26 0.41 0.59 0.81 1.01 1.03 1.01 1.07 1.17 1.37 1.43 1.21 1.00 0.85 0.66 0.50 0.42 0.41 0.41 0.44 0.48 0.44 0.38 0.35 0.33 0.31 0.32 0.34 0.34"}, "peaks_in_eV_(and_Mb)": {"r²SCAN, whole hole": "538.9 (1.50), 543.8 (0.48)", "r²SCAN, half a hole": "540.3 (1.46)", "LAK, whole hole": "536.3 (1.05), 538.8 (1.44), 544.0 (0.48)"}, "edge_eV": {"r²SCAN, whole hole": 533.95, "r²SCAN, half a hole": 534.09, "LAK, whole hole": 533.95}, "mean_energy_eV": {"r²SCAN, whole hole": 539.61, "r²SCAN, half a hole": 540.37, "LAK, whole hole": 539.61}}, "change_from_the_perfect_film_eV": {"edge": {"r²SCAN, whole hole": 1.5, "r²SCAN, half a hole": 1.58, "LAK, whole hole": 1.63}, "mean energy": {"r²SCAN, whole hole": 0.74, "r²SCAN, half a hole": 1.22, "LAK, whole hole": 0.82}}, "run_times": ["r²SCAN ground state, with core levels and field gradients, in VASP, 2 runs (168 to 169 atoms): 425 to 623 s each on 16 vCPUs (AMD EPYC, Intel Xeon).", "r²SCAN single point with a core hole, and its absorption at that density, in VASP, 2 runs (168 to 169 atoms): 1,452 to 1,744 s each on 16 vCPUs (AMD EPYC, Intel Xeon).", "r²SCAN single point with half a core hole, and its absorption at that density, in VASP, 2 runs (168 to 169 atoms): 1,815 to 5,508 s each on 16 vCPUs (Intel Xeon).", "LAK single point with a core hole, and its absorption at that density, in VASP, 2 runs (168 to 169 atoms): 1,643 to 1,984 s each on 16 vCPUs (AMD EPYC).", "LAK ground state, with core levels and field gradients, in VASP, 2 runs (168 to 169 atoms): 596 to 905 s each on 16 vCPUs (AMD EPYC, Intel Xeon)."]}